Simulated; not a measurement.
{"formula": "NbRh6Ir2", "space_group": "C2/m", "property": "relaxed structure and formation energy", "method": {"name": "r²SCAN", "program": "dft", "known_error": "On alloys and other crystals with few anions or none in our tests, it missed measured formation enthalpies by 0.05 eV per atom and volumes by 1.5% on average. Its competing phases and elements may have used any of our builds. Put on one zero, their energies agreed within 0.13 meV per atom in nine of ten, but about one magnetic run in fifty ended in another state."}, "notes": ["A learned potential took the relaxation's first steps, and DFT finished it. No distortion of lower symmetry was looked for, except any that an order of spins or orbitals brings, so the crystal may be unstable against one.", "The values with spin–orbit coupling rest on a further run, with no atom moved. All the others leave it out.", "The hull is built from a list of measured and predicted phases of these elements, in the same method. Most of those were relaxed by a learned potential and then loosely by DFT, which in a few left the potential's cell as it was.", "In our tests the cohesive energies of 22 transition metals missed by 0.4 eV per atom on average, and a compound carries its elements' errors in proportion.", "The states at the Fermi level are averaged over about 0.1 eV.", "A label such as Rh1 counts that element's sites, in the structure's order.", "The formation energy is relative to bcc Nb, fcc Rh and fcc Ir.", "Our list of phases has no other structure of this formula, so none was compared."], "values": {"formation_energy_eV_per_atom": -0.225, "energy_above_hull_meV_per_atom": 65, "cohesive_energy_eV_per_atom": 6.15, "band_gap_eV": 0.0, "states_at_fermi_level_per_eV_per_atom": 1.03, "unenhanced_sommerfeld_coefficient_mJ_per_K2_per_mol_of_atoms": 2.44, "density_g_per_cm3": 14.21, "volume_Å3_per_atom": 14.21, "magnetic_order": "none", "formation_energy_with_spin_orbit_eV_per_atom": -0.231, "band_gap_with_spin_orbit_eV": 0.0, "states_at_fermi_level_with_spin_orbit_per_eV_per_atom": 1.03, "dimensions_of_bonding": 3, "is_polar": false, "nearest_neighbours_Å": {"Rh–Ir": 2.66, "Nb–Rh": 2.68, "Rh–Rh": 2.68}, "neighbours": {"Nb": "8 Rh (2 at 2.68 and 6 at 2.72 Å) and 4 Ir at 2.74 Å [cuboctahedron]", "Rh1": "1 Nb at 2.68 Å, 3 Ir (2 at 2.70 and 1 at 2.71 Å) and 8 Rh at 2.70 to 2.79 Å [cuboctahedron]", "Rh2": "5 Rh (2 at 2.70, 2 at 2.72 and 1 at 2.74 Å), 3 Nb at 2.72 Å and 4 Ir (2 at 2.72, 1 at 2.74 and 1 at 2.75 Å) [cuboctahedron]", "Rh3": "3 Ir (1 at 2.66 and 2 at 2.73 Å) and 9 Rh (1 at 2.68, 4 at 2.71 and 4 at 2.74 Å) [cuboctahedron]", "Ir": "10 Rh at 2.66 to 2.75 Å and 2 Nb at 2.74 Å [cuboctahedron]"}, "shortest_distances_of_other_pairs_Å": {"Nb–Nb": 3.84, "Ir–Ir": 3.84}, "lowest_mixture_of_other_formulas": [{"formula": "Rh", "share_of_atoms": 0.556}, {"formula": "NbIr3", "space_group": "P6_3/mmc", "share_of_atoms": 0.296, "formation_energy_eV_per_atom": -0.687, "structure_is_by_analogy": true}, {"formula": "NbRh3", "space_group": "P6_3/mmc", "share_of_atoms": 0.148, "formation_energy_eV_per_atom": -0.582, "structure_is_from": "the Materials Project"}], "energy_above_that_mixture_meV_per_atom": 65}, "structure": {"cell": {"a": 8.608, "b": 3.843, "c": 8.153, "beta": 108.47}, "sites": [["Nb", "2a", 0, 0, 0], ["Rh", "4i", 0.0006, 0, 0.3293], ["Rh", "4i", 0.333, 0, 0.1118], ["Rh", "4i", 0.3362, 0, 0.4493], ["Ir", "4i", 0.3316, 0, 0.7743]], "relaxed_in": "r²SCAN", "before_relaxation": {"source": "a calculated one from the Alexandria database", "space_group": "C2/m", "cell": {"a": 8.693, "b": 3.881, "c": 8.23, "beta": 108.49}, "sites": [["Nb", "2a", 0, 0, 0], ["Rh", "4i", 0.0006, 0, 0.3296], ["Rh", "4i", 0.3333, 0, 0.1116], ["Rh", "4i", 0.3357, 0, 0.4486], ["Ir", "4i", 0.3317, 0, 0.7747]]}}, "notes_on_the_results": {"notes": ["The NbIr₃ in the mixture lies 9 meV per atom below a measured form, which is in space group Pm-3m (COD 1538111).", "No lower state came from starting with parallel or opposed spins."]}, "run_times": {"relaxation_and_ground_state": ["The learned potential PET-MAD, first guess at the structure, which DFT may not use (9 atoms): 13 s on 4 vCPUs (AMD EPYC).", "r²SCAN single point, 18 runs (9 atoms): from 12 s (300 k-points, light settings) to 46 s (240 k-points, spin-polarised, light settings) on 4 vCPUs (Intel Xeon), summing to 8.6 min.", "r²SCAN single point, 5 runs: from 10 s (9 atoms, 675 k-points) to 15 s (18 atoms, 144 k-points, spin-polarised, light settings) on 16 vCPUs (AMD EPYC), summing to 63 s.", "r²SCAN relaxation, 2 runs (9 atoms): 7 s (300 k-points, 5 steps) and 12 s (675 k-points, 4 steps) on 16 vCPUs (AMD EPYC).", "r²SCAN single point with band energies (9 atoms, 400 k-points, bands at 482 k-points): 10 s on 16 vCPUs (AMD EPYC).", "r²SCAN single point with density of states (9 atoms, 144 k-points, 1,152-point k-mesh for the density of states): 9 s on 16 vCPUs (AMD EPYC).", "r²SCAN+SOC single point with density of states (9 atoms, 144 k-points, 1,152-point k-mesh for the density of states): 33 s on 16 vCPUs (AMD EPYC).", "Together these used 71 vCPU-minutes."]}}